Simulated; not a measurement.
{"material": "amorphous Sb₅₃Se₄₇", "family": "infrared chalcogenide glasses", "design": {"base": "Sb", "second": "Se", "second_percent": 47, "third": null, "third_percent": 0, "fourth": null, "fourth_percent": 0}, "nominal_atomic_percent": {"Sb": 53.0, "Se": 47.0}, "method": "One cell of this glass, which learned potentials quenched from the melt and DFT then relaxed. One cell's values scatter about the glass's. The melts were cooled under a load, which was chosen to bring six trial glasses near their measured densities. So fast a quench leaves more disorder than a real glass has, and the composition may really crystallise or unmix. VASP then calculated the cells in r²SCAN+rVV10 at one k-point, without spin. A cell counts as relaxed if no force is over 0.15 eV/Å. A learned potential proposes how the ions follow a strain or a field, and directions in which it slides are pinned. That can leave one cell's modulus a fifth too high. The moduli are Voigt's averages, an upper bound. Neighbours are counted within 0.4 Å of the sum of their covalent radii but not across four-membered rings, and their means are over the atoms. The mean bond length averages each kind of bond's median. The formation energy is from the elements' crystals and molecules, whose runs had their own cutoff and k-meshes, with no correction. The electrons' responses are plain r²SCAN's. The spectrum is of independent electrons on a finer mesh, with the empty bands raised by HSE06's shift. Tauc's line is fitted where α is 100,000 to 400,000 per cm. The index is at 1550 nm, from that spectrum alone. The index leaves out the defects' absorption, below the Tauc gap or under 0.25 eV in r²SCAN. A nearly gapless cell's index can be a fifth from the others'.", "check_against_measurements": {"summary": "Against measurements on chalcogenide films and glasses, this method's mean error, and its root-mean-square error in a change, were: density 3% low and 4% (32 cases, and 1 with no value); Young's modulus 14% low and 20% (32 cases); index 7% high and 11% (18 cases); dielectric constant κ 4% high and 24% (8 cases, and 2 with no value); Tauc gap 22% low and 29% (27 cases). Over amorphous materials of all sorts, they were 1% high and 2% for 50 bond lengths, and 1% high and 13% for 53 coordination numbers. Between like materials the Tauc gap did no better than predicting no change. There were too few cases to judge dielectric constant κ. No formation energy or thermal conductivity was compared.", "properties": {"density": {"bar": "met", "least_change_taken_as_resolved": "10%"}, "Young's modulus": {"bar": "missed, with an error in a change of 20%, against a bar of 13% and 44% for predicting no change", "least_change_taken_as_resolved": "22%"}, "refractive index": {"bar": "missed, with an error in a change of 11%, against a bar of 3.5% and 22% for predicting no change", "least_change_taken_as_resolved": "13%"}, "mean bond length": {"bar": "missed, with an error in a change of 2.7% among films, against a bar of 2% and 22% for predicting no change", "least_change_taken_as_resolved": "4%"}, "mean coordination number": {"bar": "missed, with an error in a change of 13% (15% among films), against a bar of 10% and 69% for predicting no change", "least_change_taken_as_resolved": "17%"}}, "failed": {"Tauc gap, between like materials": "an error in a change of 29%, against a bar of 9% and 24% for predicting no change"}}, "atoms_in_the_cell": {"Sb": 52, "Se": 46}, "density_g_per_cm3": 5.427, "youngs_modulus_gpa": 20.999, "mean_coordination": 2.592, "mean_bond_length_angstrom": 2.715, "formation_energy_ev_per_atom": -0.107, "bulk_modulus_gpa": 20.065, "shear_modulus_gpa": 7.921, "failures": [], "structure_from_the_learned_potential": {"cubic_cell_side_angstrom": 14.249, "positions_angstrom": {"Sb": [[7.982, 9.02, 9.255], [4.245, 3.748, 1.421], [0.838, 0.408, 5.044], [1.414, 4.816, 8.477], [8.967, 0.963, 4.962], [13.238, 1.809, 8.313], [8.496, 4.404, 7.596], [12.198, 2.018, 0.043], [9.963, 7.84, 10.984], [5.921, 13.034, 9.401], [6.814, 11.771, 4.55], [3.909, 7.864, 6.2], [2.584, 12.591, 8.127], [13.659, 9.063, 10.584], [10.883, 8.1, 2.413], [7.96, 1.177, 0.71], [9.194, 5.814, 4.183], [6.964, 13.862, 6.615], [8.867, 10.486, 14.019], [8.367, 13.189, 11.029], [8.494, 4.533, 13.446], [1.724, 7.904, 0.595], [10.68, 12.928, 4.777], [1.332, 8.297, 8.465], [11.488, 4.135, 4.812], [1.592, 3.669, 11.905], [11.868, 8.98, 14.07], [4.694, 2.248, 8.706], [13.011, 12.825, 2.275], [4.843, 10.884, 12.985], [1.171, 11.309, 12.962], [14.164, 10.164, 1.007], [12.038, 4.319, 11.218], [10.497, 2.319, 2.749], [3.637, 5.223, 13.275], [5.273, 1.516, 12.003], [0.333, 3.593, 0.247], [7.237, 7.53, 1.994], [0.597, 10.7, 7.065], [4.921, 7.175, 10.346], [11.956, 12.62, 12.657], [4.845, 10.801, 7.833], [2.23, 1.664, 1.215], [4.002, 9.648, 2.691], [3.727, 5.162, 5.085], [11.419, 1.107, 11.613], [13.465, 6.488, 14.241], [4.906, 1.455, 5.928], [0.975, 4.683, 5.596], [11.118, 11.784, 8.448], [11.464, 9.194, 6.215], [0.347, 7.157, 4.197]], "Se": [[11.088, 4.493, 13.997], [8.538, 9.79, 2.484], [9.301, 7.689, 6.03], [8.51, 1.866, 12.506], [4.178, 12.867, 11.377], [1.07, 12.634, 3.428], [13.812, 6.243, 11.581], [7.252, 4.452, 5.312], [3.3, 13.588, 5.778], [2.161, 9.475, 5.102], [5.357, 8.572, 0.568], [12.296, 9.793, 3.817], [8.902, 7.125, 0.03], [2.144, 8.819, 12.435], [3.065, 11.933, 0.385], [2.679, 1.33, 12.269], [3.03, 5.829, 2.632], [10.289, 2.614, 6.812], [3.547, 9.475, 9.729], [9.246, 11.321, 6.276], [9.617, 5.226, 10.638], [7.951, 3.668, 1.733], [11.723, 8.071, 9.123], [6.677, 8.76, 11.517], [9.67, 10.938, 11.19], [5.378, 1.05, 0.345], [5.724, 8.649, 4.499], [1.569, 2.198, 7.946], [13.698, 11.576, 9.62], [6.905, 12.224, 13.86], [12.736, 5.882, 2.779], [13.32, 7.244, 6.496], [9.931, 14.049, 9.066], [12.746, 4.381, 8.605], [5.572, 4.202, 11.897], [12.713, 0.935, 3.512], [12.511, 13.112, 6.701], [6.555, 6.983, 8.352], [4.146, 4.774, 8.223], [4.791, 12.094, 2.919], [2.084, 2.27, 3.773], [7.315, 2.493, 8.901], [13.865, 0.971, 10.682], [8.189, 13.329, 2.998], [13.889, 13.805, 14.189], [10.233, 12.682, 0.364]]}}, "structure_relaxed_by_dft": {"cubic_cell_side_angstrom": 14.501, "positions_angstrom": {"Sb": [[8.228, 9.067, 9.668], [4.208, 3.867, 1.416], [0.964, 0.343, 5.091], [1.526, 4.913, 8.539], [9.112, 0.985, 5.064], [13.511, 1.884, 8.414], [8.733, 4.293, 7.693], [12.369, 2.51, 0.102], [10.343, 7.953, 11.313], [5.843, 13.21, 9.551], [6.999, 11.969, 4.769], [4.08, 7.836, 6.141], [2.579, 12.855, 8.201], [14.147, 9.326, 10.726], [10.901, 8.142, 2.244], [8.054, 1.143, 0.697], [9.342, 5.876, 4.304], [7.117, 14.212, 6.745], [8.909, 10.797, 14.208], [8.225, 13.44, 11.364], [8.673, 4.63, 13.734], [1.884, 7.992, 0.27], [10.814, 13.15, 5.088], [1.336, 8.467, 8.434], [11.789, 4.235, 4.696], [1.524, 3.695, 12.275], [12.216, 9.298, 14.345], [4.765, 2.344, 8.717], [13.263, 12.953, 2.371], [4.839, 11.086, 13.187], [1.145, 11.582, 13.419], [0.074, 10.174, 1.217], [12.277, 4.407, 11.375], [10.893, 2.236, 2.687], [3.686, 5.252, 13.434], [5.258, 1.56, 12.193], [0.429, 3.826, 0.515], [7.212, 7.545, 2.002], [0.566, 10.985, 7.228], [5.03, 7.304, 10.378], [12.107, 12.866, 12.925], [4.824, 11.059, 7.85], [2.235, 1.668, 1.238], [4.096, 9.907, 2.765], [3.754, 5.192, 4.958], [11.501, 1.049, 11.752], [13.741, 6.793, 14.304], [5.008, 1.465, 5.93], [0.998, 4.854, 5.662], [11.345, 12.215, 8.751], [11.593, 9.24, 6.252], [0.218, 7.301, 4.304]], "Se": [[11.264, 4.866, 14.25], [8.674, 9.677, 2.553], [9.446, 7.738, 6.155], [8.714, 1.806, 12.815], [4.09, 12.981, 11.501], [1.12, 12.811, 3.46], [13.991, 6.407, 11.736], [7.397, 4.526, 5.462], [3.446, 13.824, 5.85], [2.271, 9.439, 5.217], [5.419, 8.803, 0.628], [12.25, 9.801, 3.825], [8.901, 7.227, 14.453], [2.357, 9.222, 12.542], [3.179, 12.225, 0.42], [2.67, 1.363, 12.516], [2.915, 5.914, 2.572], [10.424, 2.459, 6.888], [3.617, 9.552, 9.632], [9.441, 11.734, 6.899], [9.943, 5.427, 10.736], [8.292, 3.638, 1.708], [11.925, 8.665, 9.394], [6.687, 8.796, 11.756], [9.65, 11.248, 11.526], [5.452, 1.212, 0.274], [5.84, 8.759, 4.428], [1.609, 2.288, 8.079], [14.331, 11.765, 9.772], [6.963, 12.53, 14.042], [12.947, 5.833, 2.888], [13.451, 7.378, 6.597], [10.049, 14.449, 9.591], [12.978, 4.454, 8.793], [5.558, 4.161, 12.013], [12.949, 0.761, 3.671], [12.786, 13.494, 7.062], [6.847, 7.054, 8.594], [4.241, 4.865, 8.172], [5.065, 12.308, 3.053], [2.116, 2.245, 3.799], [7.342, 2.589, 9.118], [13.956, 0.913, 10.77], [8.666, 13.146, 3.188], [14.055, 13.932, 14.495], [10.456, 12.85, 0.424]]}}, "run_times": ["melt and quench on a learned NEP in LAMMPS, and an anneal on PET-MAD-S 1.6, 6 runs (98 to 102 atoms): 829 to 1,030 s each on 4 vCPUs (AMD EPYC).", "r²SCAN+rVV10 relaxation in VASP, 6 runs (98 to 102 atoms): 392 to 1,081 s each on 16 vCPUs (AMD EPYC, Intel Xeon).", "r²SCAN response to a field in VASP, with no result, 3 runs: 67 to 14,324 s each on 16 vCPUs (AMD EPYC, Intel Xeon).", "r²SCAN+rVV10 elastic constants in VASP, 6 runs (98 to 102 atoms): 808 to 1,235 s each on 16 vCPUs (AMD EPYC, Intel Xeon).", "HSE06 levels in VASP, 4 runs (98 to 102 atoms): 156 to 224 s each on 16 vCPUs (AMD EPYC, Intel Xeon).", "r²SCAN optical spectrum in VASP, 4 runs (98 to 102 atoms): 381 to 644 s each on 16 vCPUs (AMD EPYC, Intel Xeon).", "r²SCAN response to a field in VASP (98 atoms): 3,258 s on 16 vCPUs (AMD EPYC).", "r²SCAN+rVV10 force constants in VASP (98 atoms): 412 s on 16 vCPUs (AMD EPYC)."]}